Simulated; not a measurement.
{"material": "ZnO with Na on 16.7% of the cation sites and Al on 16.7% of the cation sites, stress-free", "wanted": "its permittivity, stiffness and piezoelectric constants", "series": ["ZnO with 8 Na on cation sites and 8 X on cation sites, in a cell of 48 formula units, stress-free: the element X changes", "ZnO with n Na on cation sites and n Al on cation sites, in a cell of 48 formula units, stress-free: the number n changes"], "method": "Plane-wave PAW DFT in our DFT code, at 0 K, in a neutral periodic cell of 48 formula units, Zn32Na8Al8O48, with a smooth cutoff centred at 570 eV (510 in HSE06). Structures were searched with the learned potential PET-MAD, and relaxed on the forces of r²SCAN+rVV10. The cations are in one fixed quasi-random arrangement. The cell's a and c are relaxed, and it keeps its hexagonal shape. Values in r²SCAN, PBEsol, LDA and HSE06 are each relaxed again in that functional, on its own lattice. Gaps are between the last filled and the first empty level on four k-points that include Γ, after a search for lower electronic states. Optical permittivities and Born charges are by perturbation theory, on k-points that our DFT code refines. The ions' harmonic response, the stiffness and the Berry phases are by finite differences on a shifted 2×2×2 k-mesh, and in HSE06 on those four points.", "definitions": "Permittivities are relative and at fixed strain, stiffnesses are at fixed field, and piezoelectric constants are the proper ones. All are those of one domain, with no part from moving walls, hopping defects or a change of phase. Axis 3 is c, from a cation to the anion that it bonds along c, and the tensors are averaged about it. d33f = e33/C33 and e31f = e31 − e33·C13/C33 are a clamped film's, kt² = e33²/(e33² + ε₀·ε33·C33), and the sound speed is the longitudinal one at open circuit. The effective polar frequency is that at which one vibration with all the Born charges' strength would give the ions' part of the permittivity. The shifts are means along axis 3, for a field or a strain along it, and linearity is tested only there. Coordinations are Hoppe's effective ones.", "known_errors": ["Mean errors of r²SCAN+rVV10 against measurements at room temperature, with marks that were set beforehand: undoped wurtzites' stiffness, 5% on 15 values (mark 10%); undoped wurtzites' piezoelectric constants, 17% on 6 values (mark 20%); undoped wurtzites' static permittivity, 8% on 5 values (mark 15%); d33 in wurtzite alloys other than AlScN, 57% on 4 values (mark 30%), which misses; their gain in d33, 37% on 6 changes with doping (mark 50%); wurtzites' optical permittivity, 12% on 11 values (mark 10%) and 37% on 5 changes with doping (mark 50%), which misses.", "For ZnO and its alloys alone, the sizes were off by these amounts: static permittivity +12 to +18% (2 values); constants e +9 to +43% (3 values); constants d +71 to +122% (2 values); stiffness −19 to +14% (5 values); optical permittivity +13 to +20% (7 values).", "Most alloys' measured values are films' or resonators', and laboratories differ by up to about half, so that error may not all be the method's. Strained films, GaN's piezoelectric constants and hosts other than AlN, GaN and ZnO weren't checked against measurements.", "Against denser k-meshes, in three alloys, the semilocal permittivities, stiffnesses and e33 moved by 0.2% at most, and the shears' e by under 2%.", "In 8 polar cells VASP, along our DFT code's patterns of shifts, differed on average by 12.6% in the ions' part of ε33, 1.2% in e33 and 0.3% in C33.", "In 12 nitride alloys, the standard deviation between two or three quasi-random arrangements was 0 to 8% in e33, 1 to 12% in d33f and 0 to 5% in ε33."], "doubts": ["Some of these results are doubtful; see the notes after them."], "phases": {"wurtzite": {"static_permittivity_33": {"r²SCAN+rVV10": 9.0, "r²SCAN": 9.19, "PBEsol": 10.04, "LDA": 9.37, "HSE06": 8.99}, "static_permittivity_11": {"r²SCAN+rVV10": 8.4, "r²SCAN": 8.45, "PBEsol": 9.24, "LDA": 8.81, "HSE06": 8.1}, "optical_permittivity_33": {"r²SCAN+rVV10": 3.81, "r²SCAN": 3.76, "PBEsol": 4.37, "LDA": 4.27, "HSE06": 3.37}, "optical_permittivity_11": {"r²SCAN+rVV10": 3.72, "r²SCAN": 3.68, "PBEsol": 4.28, "LDA": 4.18, "HSE06": 3.3}, "e33_C_per_m2": {"r²SCAN+rVV10": 1.21, "r²SCAN": 1.1, "PBEsol": 1.09, "LDA": 1.24, "HSE06": 0.94}, "e31_C_per_m2": {"r²SCAN+rVV10": -0.54, "r²SCAN": -0.51, "PBEsol": -0.51, "LDA": -0.55, "HSE06": -0.46}, "e15_C_per_m2": {"r²SCAN+rVV10": -0.45, "r²SCAN": -0.42, "PBEsol": -0.42, "LDA": -0.46, "HSE06": -0.37}, "d33_pm_per_V": {"r²SCAN+rVV10": 15.1, "r²SCAN": 13.3, "PBEsol": 13.5, "LDA": 14.5, "HSE06": 10.9}, "d31_pm_per_V": {"r²SCAN+rVV10": -6.9, "r²SCAN": -6.1, "PBEsol": -6.3, "LDA": -6.7, "HSE06": -5.0}, "d15_pm_per_V": {"r²SCAN+rVV10": -12.5, "r²SCAN": -11.2, "PBEsol": -11.9, "LDA": -12.4, "HSE06": -9.0}, "d33f_pm_per_V": {"r²SCAN+rVV10": 7.41, "r²SCAN": 6.8, "PBEsol": 6.91, "LDA": 7.15, "HSE06": 5.88}, "e31f_C_per_m2": {"r²SCAN+rVV10": -1.22, "r²SCAN": -1.1, "PBEsol": -1.09, "LDA": -1.23, "HSE06": -0.93}, "thickness_coupling_kt2_percent": {"r²SCAN+rVV10": 10.2, "r²SCAN": 8.5, "PBEsol": 7.8, "LDA": 9.6, "HSE06": 6.5}, "C33_GPa": {"r²SCAN+rVV10": 164, "r²SCAN": 162, "PBEsol": 158, "LDA": 173, "HSE06": 159}, "C11_GPa": {"r²SCAN+rVV10": 175, "r²SCAN": 173, "PBEsol": 166, "LDA": 181, "HSE06": 173}, "C12_GPa": {"r²SCAN+rVV10": 103, "r²SCAN": 99, "PBEsol": 95, "LDA": 107, "HSE06": 92}, "C13_GPa": {"r²SCAN+rVV10": 91, "r²SCAN": 86, "PBEsol": 83, "LDA": 95, "HSE06": 80}, "C44_GPa": {"r²SCAN+rVV10": 36, "r²SCAN": 37, "PBEsol": 35, "LDA": 37, "HSE06": 41}, "sound_speed_along_c_km_per_s": {"r²SCAN+rVV10": 6.2, "r²SCAN": 6.14, "PBEsol": 6.03, "LDA": 6.26, "HSE06": 6.05}, "gap_eV": {"r²SCAN+rVV10": 1.07, "r²SCAN": 1.1, "PBEsol": 0.6, "LDA": 0.68, "HSE06": 2.23}, "lattice_constants_A": {"r²SCAN+rVV10": [3.255, 5.173], "r²SCAN": [3.265, 5.193], "PBEsol": [3.262, 5.2], "LDA": [3.22, 5.132], "HSE06": [3.277, 5.211]}, "what_explains_them_in_r²SCAN+rVV10": {"c_over_a": 1.589, "mean_u": 0.3829, "least_and_most_buckling_of_a_column_A": [0.34, 0.8], "volume_per_cation_site_A3": 23.73, "density_g_per_cm3": 4.752, "by_element": {"Zn": {"coordination": 3.8, "bond_A": 1.959, "bader_charge_e": 1.28, "born_charge_11_33_e": [2.01, 2.07], "shift_against_O_pm_per_MV_per_cm": 0.39, "shift_against_O_pm_per_percent_of_strain": 1.22}, "Na": {"coordination": 4.0, "bond_A": 2.192, "bader_charge_e": 0.86, "born_charge_11_33_e": [0.99, 1.04], "shift_against_O_pm_per_MV_per_cm": 0.25, "shift_against_O_pm_per_percent_of_strain": 2.22}, "Al": {"coordination": 3.9, "bond_A": 1.785, "bader_charge_e": 2.56, "born_charge_11_33_e": [2.65, 2.7], "shift_against_O_pm_per_MV_per_cm": 0.23, "shift_against_O_pm_per_percent_of_strain": 0.72}, "O": {"coordination": 3.4, "bond_A": 1.919, "bader_charge_e": -1.42, "born_charge_11_33_e": [-1.95, -2.0]}}, "largest_shear_stress_that_the_held_shape_leaves_GPa": 0.7, "effective_polar_frequency_11_33_per_cm": [386, 375], "ions'_part_of_the_permittivity_33": {"linear": 5.2, "between fields of ±1 MV/cm": 5.2}, "with_the_ions_clamped": {"e33_C_per_m2": -0.46, "C33_GPa": 297}, "ions'_part_of_e33_C_per_m2": {"linear": 1.67, "between strains of ±0.5%": 1.67}}}}, "changes": {"from": "ZnO, stress-free", "the wurtzite phase's static permittivity along c": {"r²SCAN+rVV10": -0.52, "r²SCAN": -0.46, "PBEsol": -0.82, "LDA": -0.74, "HSE06": -0.05, "methods_agree_on_the_sign": "too close to tell"}, "the wurtzite phase's e33, in C/m²": {"r²SCAN+rVV10": -0.12, "r²SCAN": -0.16, "PBEsol": -0.16, "LDA": -0.08, "HSE06": -0.22, "methods_agree_on_the_sign": "yes"}, "the wurtzite phase's d33 with its plane clamped, in pm/V": {"r²SCAN+rVV10": 1.46, "r²SCAN": 1.09, "PBEsol": 1.16, "LDA": 1.64, "HSE06": 0.58, "methods_agree_on_the_sign": "yes"}, "the wurtzite phase's thickness coupling kt², in %": {"r²SCAN+rVV10": 1.6, "r²SCAN": 0.7, "PBEsol": 0.9, "LDA": 2.1, "HSE06": -0.6, "methods_agree_on_the_sign": "no"}, "the wurtzite phase's C33, in GPa": {"r²SCAN+rVV10": -59, "r²SCAN": -59, "PBEsol": -59, "LDA": -66, "HSE06": -60, "methods_agree_on_the_sign": "yes"}}, "r²SCAN+rVV10_structure_of_the_wurtzite_phase": {"cell_A": [[9.765, 0.0, 0.0], [0.0, 11.275, 0.0], [0.0, 0.0, 10.345]], "fractional_positions": {"Zn": "0.0005 0.9955 0.9985; 0.1731 0.2456 0.9964; 0.9995 0.1605 0.2478; 0.0025 0.9963 0.4966; 0.1690 0.2526 0.5011; 0.0047 0.1622 0.7482; 0.1709 0.4189 0.7453; 0.9887 0.6667 0.2496; 0.1673 0.9216 0.2475; 0.9997 0.4963 0.5091; 0.0003 0.6671 0.7524; 0.1614 0.9086 0.7511; 0.3312 0.1600 0.2430; 0.4931 0.4153 0.2530; 0.4966 0.2512 0.5023; 0.3284 0.4976 0.0080; 0.4993 0.7394 0.9970; 0.5048 0.9240 0.2400; 0.5295 0.7656 0.5065; 0.5049 0.9123 0.7599; 0.8404 0.2472 0.9959; 0.6701 0.1683 0.2493; 0.6653 0.0069 0.4989; 0.8371 0.2457 0.5037; 0.6635 0.1721 0.7483; 0.8367 0.4115 0.7484; 0.6720 0.4913 0.0008; 0.8264 0.9150 0.2537; 0.6627 0.4958 0.5054; 0.8340 0.7514 0.5067; 0.6753 0.6654 0.7560; 0.8327 0.9242 0.7464", "Na": "0.1613 0.4081 0.2455; 0.3266 0.0001 0.9750; 0.3319 0.9996 0.5020; 0.3398 0.1668 0.7445; 0.5001 0.4328 0.7575; 0.3348 0.6836 0.7530; 0.6627 0.0138 0.9900; 0.8274 0.7571 0.9923", "Al": "0.0004 0.4977 0.0019; 0.1667 0.7379 0.0076; 0.1542 0.7441 0.4949; 0.5021 0.2615 0.0070; 0.3324 0.6621 0.2526; 0.3217 0.5022 0.5017; 0.8320 0.4192 0.2504; 0.6646 0.6616 0.2573", "O": "0.9954 0.9917 0.1923; 0.1621 0.2291 0.1818; 0.0014 0.1648 0.4376; 0.1719 0.4271 0.4525; 0.0054 0.0002 0.6839; 0.1516 0.2598 0.6874; 0.0046 0.1664 0.9416; 0.1524 0.4233 0.9541; 0.9695 0.5011 0.1755; 0.1763 0.7314 0.1860; 0.0049 0.6647 0.4388; 0.1498 0.8871 0.4307; 0.9996 0.5025 0.6971; 0.1464 0.7496 0.6626; 0.0250 0.6477 0.9547; 0.1456 0.8791 0.9462; 0.3332 0.9921 0.1964; 0.5063 0.2556 0.1830; 0.3341 0.1880 0.4275; 0.4806 0.4408 0.4415; 0.3309 0.9768 0.7150; 0.5195 0.2601 0.6789; 0.3536 0.1954 0.9561; 0.4977 0.4155 0.9766; 0.3410 0.5156 0.2001; 0.4992 0.7229 0.2141; 0.3009 0.6569 0.4279; 0.5179 0.9116 0.4260; 0.3173 0.5080 0.6681; 0.5256 0.7510 0.6831; 0.3182 0.6646 0.9670; 0.5052 0.8936 0.9452; 0.6718 0.0059 0.2001; 0.8337 0.2708 0.1929; 0.6698 0.1757 0.4365; 0.8379 0.4186 0.4225; 0.6654 0.0061 0.6888; 0.8388 0.2487 0.6920; 0.6576 0.2067 0.9434; 0.8511 0.4243 0.9465; 0.6800 0.5049 0.2089; 0.8125 0.7399 0.2092; 0.6732 0.6599 0.4287; 0.8330 0.9144 0.4449; 0.6927 0.5076 0.6839; 0.8395 0.7519 0.6946; 0.6527 0.6469 0.9427; 0.8440 0.9328 0.9263"}}, "notes_on_the_results": {"doubts": ["In PBEsol the wurtzite phase's gap is under 0.6 eV, where a functional's error in the gap can weigh heavily on the responses."]}, "run_times": ["one phase's search with PET-MAD, and its r²SCAN+rVV10 relaxations in our DFT code, 2 runs (96 atoms): 189 to 201 s each on 8 vCPUs (Intel Xeon).", "r²SCAN+rVV10 relaxations and responses to fields and strains, for 1 phase, in our DFT code (96 atoms): 7,730 s on 16 vCPUs (Intel Xeon).", "the phases relaxed again in r²SCAN, in our DFT code, with steps from PET-MAD (96 atoms): 106 s on 8 vCPUs (Intel Xeon).", "r²SCAN relaxations and responses to fields and strains, for 1 phase, in our DFT code (96 atoms): 4,112 s on 16 vCPUs (Intel Xeon).", "the phases relaxed again in PBEsol, in our DFT code, with steps from PET-MAD (96 atoms): 35 s on 8 vCPUs (AMD EPYC).", "PBEsol relaxations and responses to fields and strains, for 1 phase, in our DFT code (96 atoms): 4,182 s on 16 vCPUs (Intel Xeon).", "the phases relaxed again in LDA, in our DFT code, with steps from PET-MAD (96 atoms): 40 s on 8 vCPUs (AMD EPYC).", "LDA relaxations and responses to fields and strains, for 1 phase, in our DFT code (96 atoms): 6,286 s on 16 vCPUs (Intel Xeon).", "HSE06 relaxations and responses to fields and strains, for 1 phase, in our DFT code (96 atoms): 8,909 s on 16 vCPUs (AMD EPYC 9R45)."]}